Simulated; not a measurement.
{"formula": "Cu2ZnSiSe4", "space_group": "Pmn2_1", "property": "self-trapping of a carrier as a small polaron", "of": {"carrier": "electron"}, "method": {"name": "r²SCAN supercell at one k-point, searched from several distortions in PBEsol, with the carrier's self-interaction avoided by taking its energy from an orbital of the distorted, neutral cell and its forces from a run with a twentieth of it", "program": "VASP 6.6.1, with our DFT code for the permittivities", "known_error": "In 34 cases in oxides and halides, of which only three were free holes, it agreed with measurement on whether a carrier traps itself."}, "notes": ["A starting distortion around a single atom was calculated for Si, Zn and Cu, and for no other element.", "Only a few of the crystal's bonds and sites were distorted, so a trap elsewhere isn't ruled out.", "The remaining notes are on the crystal's structure and ground state.", "r²SCAN puts Cu's and Ag's filled d levels too high, so such a compound's gap is typically 0.6 to 1.1 eV too narrow, and can close."], "caution": "Some of these results are doubtful; see the notes after them.", "structure": {"cell": {"a": 7.738, "b": 6.772, "c": 6.452}, "sites": [["Cu", "4b", 0.2478, 0.1732, 0], ["Zn", "2a", 0, 0.3484, 0.4898], ["Si", "2a", 0, 0.6687, 0.9899], ["Se", "2a", 0, 0.3493, 0.8726], ["Se", "2a", 0, 0.6813, 0.3471], ["Se", "4b", 0.2399, 0.8369, 0.8703]], "relaxed_in": "r²SCAN", "starting_structure": "a calculated one from the Materials Project"}, "values": {"trapping_energy_eV": 0.0}, "ground_state": {"method": "r²SCAN", "program": "our DFT code", "energy_above_hull_meV_per_atom": 4, "magnetic_order": "none"}, "notes_on_the_results": {"notes": ["The supercell has 64 atoms, and its images lie 12.1 Å apart. In that cell, at one mean-value k-point, away from Γ, VASP relaxed three starting distortions with PBEsol, in which none bound the electron, and then the likeliest of them with r²SCAN. In r²SCAN, at that k-point, the undistorted cell's lowest empty orbital is 43% on Se, 22% on Si, 21% on Zn and 15% on Cu, counting only what lies within spheres about the atoms, which would miss much of it if it is s-like.", "No self-trapped electron was found. From the likeliest starting structure it spread too far to count as localised in both functionals, even when the forces that it exerts on the atoms were artificially increased. So the trapping energy is given as 0. A large polaron, wider than the cell, isn't ruled out.", "Another form of this crystal is 4 meV per atom lower, so this one may be unstable to a distortion that this supercell can't hold."]}, "run_times": {"this_property": ["Our DFT code, r²SCAN single point (16 atoms, 36 k-points): 20 s on 4 vCPUs (AMD EPYC).", "Our DFT code, r²SCAN DFPT Γ-point phonons, permittivity and Born charges with their ground state (16 atoms, 72 k-points, further k-points of its own for the field's response): 24 min on 4 vCPUs (Intel Xeon Platinum 8259CL).", "pydefect, finite-size charge corrections: 3 s on 4 vCPUs (AMD EPYC)."]}}